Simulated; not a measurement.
{"material": "amorphous Fe₅₆Co₂₇B₁₇", "nominal_atomic_percent": {"B": 17.0, "Co": 27.0, "Fe": 56.0}, "how_its_cells_were_made": "The learned potential PET-OMat-S 1.0 cooled 4 melts of about 100 atoms (starting temperature 2700 to 3000 K) at 74 to 81 K/ps, with its pressure corrected to DFT's, to 45% of their starting temperature, and then to 300 K in a few ps. VASP, in r²SCAN at one k-point, with collinear spin from a ferromagnetic start, then relaxed each glass's atoms and volume at 0 K. So fast a quench leaves more disorder than a real glass has, and the composition may really crystallise or unmix.", "cell": "Number 3 of 4. One cell's values scatter about the glass's.", "atoms_in_the_cell": {"B": 17, "Co": 27, "Fe": 56}, "structure": {"method": "A learned potential's quench, relaxed in r²SCAN by VASP.", "cubic_cell_side_angstrom": 10.188, "positions_angstrom": {"B": [[8.82, 1.29, 3.48], [1.79, 9.5, 4.97], [9.39, 4.22, 4.94], [1.26, 2.24, 7.09], [5.98, 0.54, 8.12], [5.92, 3.15, 10.04], [9.64, 9.03, 0.15], [3.03, 2.55, 9.69], [3.11, 9.05, 1.31], [6.19, 6.58, 6.42], [3.92, 3.99, 2.99], [0.39, 5.56, 4.52], [0.97, 2.58, 1.4], [6.92, 8.01, 2.89], [4.42, 8.29, 4.41], [3.74, 9.78, 10.0], [7.89, 9.29, 0.21]], "Co": [[0.05, 9.38, 3.91], [6.15, 5.34, 9.68], [0.37, 4.67, 1.05], [0.62, 1.16, 2.77], [3.32, 2.78, 7.5], [2.52, 6.96, 1.71], [0.25, 0.83, 0.11], [4.63, 0.35, 1.56], [9.78, 5.64, 6.4], [8.0, 3.45, 6.28], [8.68, 7.27, 4.26], [4.79, 5.13, 7.03], [6.7, 6.07, 2.81], [7.87, 9.59, 3.85], [4.53, 5.42, 1.56], [5.83, 3.93, 3.49], [4.95, 1.3, 6.49], [9.84, 3.49, 7.43], [8.07, 3.16, 3.85], [0.25, 7.11, 0.25], [4.37, 7.49, 6.21], [4.67, 2.73, 1.43], [3.7, 9.78, 5.56], [5.53, 9.9, 3.92], [7.8, 9.55, 8.33], [4.2, 9.34, 8.06], [7.6, 1.46, 7.31]], "Fe": [[4.64, 1.46, 9.39], [2.0, 8.59, 9.65], [6.49, 7.31, 0.8], [8.42, 5.58, 0.69], [0.84, 0.21, 6.42], [1.94, 4.64, 7.69], [2.47, 7.81, 4.1], [9.84, 5.21, 8.94], [4.48, 6.0, 4.11], [10.18, 9.08, 8.25], [9.03, 2.64, 1.52], [8.3, 7.47, 9.28], [6.01, 3.09, 8.08], [6.36, 7.68, 4.74], [0.88, 6.9, 7.96], [4.72, 7.99, 2.45], [7.41, 5.26, 7.68], [0.37, 7.83, 5.64], [4.64, 1.82, 3.88], [2.47, 1.57, 5.41], [8.18, 7.45, 6.79], [0.45, 6.84, 2.82], [8.8, 5.16, 3.0], [3.59, 3.85, 5.17], [6.65, 9.57, 1.76], [1.1, 3.06, 9.45], [1.01, 9.08, 1.71], [9.75, 1.27, 8.12], [2.25, 8.55, 6.97], [3.41, 6.73, 8.15], [6.25, 9.34, 6.47], [2.48, 2.49, 3.15], [7.14, 1.3, 10.11], [5.85, 9.37, 9.75], [5.82, 3.39, 5.74], [6.9, 3.9, 1.42], [4.19, 7.52, 0.04], [0.42, 3.66, 3.25], [2.27, 0.74, 8.44], [6.83, 1.61, 2.52], [2.28, 6.1, 5.81], [8.92, 0.15, 1.74], [2.13, 5.77, 9.91], [8.7, 7.93, 1.82], [2.91, 10.08, 3.23], [5.95, 7.39, 8.28], [7.26, 5.38, 5.11], [2.46, 1.04, 0.86], [2.61, 3.88, 1.23], [2.26, 5.18, 3.42], [8.25, 3.39, 9.42], [7.06, 1.29, 5.01], [8.78, 9.71, 6.05], [9.76, 1.91, 5.34], [4.07, 4.3, 9.32], [1.26, 3.77, 5.5]]}}, "density": {"method": "The volume that VASP's r²SCAN gave after the learned potential's quench.", "known_error": "Against 31 measured amorphous metals it was 3% high on average, and its root-mean-square error in a change was 9%.", "g_per_cm3": 7.7}}